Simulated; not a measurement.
{"formula": "YIrPO", "space_group": "P4/nmm", "property": "relaxed structure and formation energy", "method": {"name": "r²SCAN", "program": "our DFT code", "known_error": "On compounds other than oxides and halides in our tests, it missed measured formation enthalpies by 0.06 eV per atom and volumes by 1.6% on average. Its competing phases and elements may have used any of our builds. Put on one zero, their energies agreed within 0.13 meV per atom in nine of ten, but about one magnetic run in fifty ended in another state."}, "notes": ["A learned potential took the relaxation's first steps, and DFT finished it. No distortion of lower symmetry was looked for, except any that an order of spins or orbitals brings, so the crystal may be unstable against one.", "The values with spin–orbit coupling rest on a further run, with no atom moved. All the others leave it out. In our tests on six compounds, our DFT code and VASP differed by 0.01 eV per atom on average in the coupling's effect on the formation energy.", "The hull is built from a list of measured and predicted phases of these elements, in the same method. Most of those were relaxed by a learned potential and then loosely by DFT, which in a few left the potential's cell as it was.", "In our tests the cohesive energies of 22 transition metals missed by 0.4 eV per atom on average, and a compound carries its elements' errors in proportion.", "The states at the Fermi level are averaged over about 0.1 eV.", "Our list of phases has no other structure of this formula, so none was compared."], "values": {"formation_energy_eV_per_atom": -2.162, "energy_above_hull_meV_per_atom": 44, "cohesive_energy_eV_per_atom": 6.53, "band_gap_eV": 0.0, "states_at_fermi_level_per_eV_per_atom": 0.22, "unenhanced_sommerfeld_coefficient_mJ_per_K2_per_mol_of_atoms": 0.51, "density_g_per_cm3": 8.73, "volume_Å3_per_atom": 15.6, "magnetic_order": "none", "formation_energy_with_spin_orbit_eV_per_atom": -2.148, "band_gap_with_spin_orbit_eV": 0.0, "states_at_fermi_level_with_spin_orbit_per_eV_per_atom": 0.23, "dimensions_of_bonding": 3, "is_polar": false, "nearest_neighbours_Å": {"Y–O": 2.24, "Ir–P": 2.36}, "neighbours": {"Y": "4 O at 2.24 Å and 4 P at 3.24 Å [1 more P at 3.81 Å]", "Ir": "4 P at 2.36 Å and 4 Ir at 2.78 Å [IrP₄ tetrahedron]", "P": "4 Ir at 2.36 Å and 4 Y at 3.24 Å", "O": "4 Y at 2.24 Å"}, "shortest_distances_of_other_pairs_Å": {"Y–Y": 3.52, "Y–Ir": 3.55}, "lowest_mixture_of_other_formulas": [{"formula": "Y2O3", "space_group": "Ia-3", "share_of_atoms": 0.417, "formation_energy_eV_per_atom": -3.871, "structure_is_from": "the Materials Project"}, {"formula": "Y4Ir8P7", "space_group": "P2_1/m", "share_of_atoms": 0.396, "formation_energy_eV_per_atom": -1.161, "structure_is_by_analogy": true}, {"formula": "IrP2", "space_group": "P2_1/c", "share_of_atoms": 0.125, "formation_energy_eV_per_atom": -0.829, "structure_is_from": "the Materials Project"}, {"formula": "Ir2P", "space_group": "Fm-3m", "share_of_atoms": 0.062, "formation_energy_eV_per_atom": -0.475, "structure_is_from": "the Materials Project"}], "energy_above_that_mixture_meV_per_atom": 44}, "structure": {"origin_choice": 2, "cell": {"a": 3.934, "c": 8.063}, "sites": [["Y", "2c", 0.25, 0.25, 0.3661], ["Ir", "2a", 0.75, 0.25, 0], ["P", "2c", 0.25, 0.25, 0.839], ["O", "2b", 0.75, 0.25, 0.5]], "relaxed_in": "r²SCAN", "before_relaxation": {"source": "a calculated one from the Open Quantum Materials Database", "space_group": "P4/nmm", "origin_choice": 2, "cell": {"a": 3.958, "c": 8.034}, "sites": [["Y", "2c", 0.25, 0.25, 0.3641], ["Ir", "2a", 0.75, 0.25, 0], ["P", "2c", 0.25, 0.25, 0.8369], ["O", "2b", 0.75, 0.25, 0.5]]}}, "notes_on_the_results": {"notes": ["Through its 4 P and 4 O, Y shares faces with 4 Y, edges with 4 Y and 4 Ir, and corners with 4 Y and 8 Ir. Through its 4 P, Ir shares edges with 4 Y and 4 Ir, and corners with 8 Y and 4 Ir (Ir–P–Ir 113°).", "The formation energy is relative to hcp Y (ferromagnetic in r²SCAN, unlike the real metal; the moments lower that metal by about 40 meV per Y atom), fcc Ir, black P (measured enthalpies usually start from red P or else from white P, which lies higher) and O₂ molecules.", "No lower state came from starting with parallel spins."]}, "run_times": {"relaxation_and_ground_state": ["The learned potential PET-MAD, first guess at the structure, which DFT may not use (8 atoms): 16 s on 4 vCPUs (AMD EPYC).", "Our DFT code, r²SCAN single point, 5 runs (8 atoms): from 9 s (294 k-points, light settings) to 14 s (726 k-points) on 4 vCPUs (AMD EPYC), summing to 57 s.", "Our DFT code, r²SCAN relaxation (8 atoms, 294 k-points, 7 steps): 20 s on 4 vCPUs (AMD EPYC).", "Our DFT code, r²SCAN single point with band energies (8 atoms, 384 k-points, bands at 178 k-points): 15 s on 4 vCPUs (AMD EPYC).", "Our DFT code, r²SCAN single point with density of states (8 atoms, 144 k-points, 1,152-point k-mesh for the density of states): 17 s on 4 vCPUs (AMD EPYC).", "Our DFT code, r²SCAN+SOC single point with density of states (8 atoms, 144 k-points, 1,152-point k-mesh for the density of states): 13 s on 16 vCPUs (AMD EPYC).", "Together these used 12 vCPU-minutes."]}}